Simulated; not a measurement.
{"formula": "SrPtSi", "space_group": "P2_13", "property": "surface energy and work function", "of": {"face": "(1 0 0)", "termination": "Si, with Sr at 0.18 Å beneath it as cut"}, "method": {"name": "r²SCAN on a slab", "program": "dft", "known_error": "In our r²SCAN tests, work functions were 0.2 eV too low on average and up to 0.7 (37 faces of 16 crystals), and five elements' mean surface energies within 21% of measurement; compounds' are untested."}, "notes": ["The surface stress is rough: in our test on one face of a metal, it went from 0.8 to 1.9 N/m with the mesh and the thickness.", "The cut breaks 9.4 Sr–Pt (3.16 to 3.31 Å), 9.4 Sr–Si (3.37 Å), 9.4 Sr–Sr (3.99 Å) and 4.7 Pt–Si (2.35 Å) bonds per nm², for the two new faces together.", "The slab is bare and stoichiometric. A learned potential (PET-OMat) chose its cut and starting positions, from which r²SCAN relaxed it. A reconstruction may have been missed, and no other thickness was tried.", "The values leave out spin–orbit coupling."], "values": {"surface_energy_J_per_m2": 1.27, "work_function_eV": 3.37, "tensile_surface_stress_averaged_over_directions_N_per_m": 0.6, "outer_atoms_move_out_from_slab_middle_A": {"Si": -0.06}}, "structure": {"cell": {"a": 6.51}, "sites": [["Sr", "4a", 0.1184, 0.1184, 0.1184], ["Pt", "4a", 0.8385, 0.8385, 0.8385], ["Si", "4a", 0.409, 0.409, 0.409]], "relaxed_in": "r²SCAN", "starting_structure": "a calculated one from the Materials Project", "slab": {"atoms": 24, "thickness_A": 13.0, "surface_cell": {"a": 6.51, "b": 6.51, "gamma": 90.0}}}, "ground_state": {"method": "r²SCAN", "program": "dft", "energy_above_hull_meV_per_atom": 0, "magnetic_order": "none"}, "notes_on_the_results": {"notes": ["Another cut of this face gives 1.26 J/m²."]}, "run_times": {"this_property": ["The learned potential PET-OMat, first guess at the structure, which DFT may not use (12 atoms): 15 s on 4 vCPUs (AMD EPYC).", "The learned potential PET-OMat, screening and relaxations of candidate slabs, 3 runs (at most 112 atoms): from 66 s (1 face) to 5.2 min (9 faces) on 16 vCPUs (AMD EPYC), summing to 7.6 min.", "r²SCAN relaxation in a fixed cell, 6 runs (cell with vacuum): from 33 s (36 atoms, 16 k-points, 4 steps) to 3.5 min (36 atoms, 24 k-points, 5 steps) on 16 vCPUs, summing to 8.6 min.", "r²SCAN single point, 8 runs: from 36 s (12 atoms, 810 k-points) to 2.1 min (36 atoms, 54 k-points, cell with vacuum) on 16 vCPUs (AMD EPYC), summing to 8.7 min.", "r²SCAN single point (12 atoms, 648 k-points): 72 s on 4 vCPUs (AMD EPYC).", "Together these used 6.7 vCPU-hours.", "These runs were for 6 cuts of its faces together."]}}